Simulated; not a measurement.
{"formula": "Ag8SnSe6", "space_group": "Pmn2_1", "property": "an insulator's quasiparticle gap, with spin–orbit coupling", "method": {"name": "G₀W₀ with spin–orbit coupling, starting from the crystal as relaxed in r²SCAN", "program": "dft", "run_in": "G₀W₀ with spin–orbit coupling", "as_run": ["G₀W₀ from r²SCAN, by the DFT code, on the structure that r²SCAN relaxed in the DFT code, with the screening's full dependence on frequency and without phonons. Each band edge is then moved as spin–orbit coupling moves it in r²SCAN."], "by_quantity": ["band gap, least direct gap: G₀W₀ from r²SCAN, plus r²SCAN's shift by spin–orbit coupling"], "in_general": "One step of many-body perturbation theory corrects the band edges, usually r²SCAN's. With elements beyond Ni, each then moves as spin–orbit coupling moves it in r²SCAN. Excitons and phonons are left out. On 23 heavy-atom crystals it missed measured gaps by 0.2 eV on average and 0.9 at worst, mostly too wide. Beyond those, CsF's was 0.8 too narrow. Those tests extrapolated the basis, where this calculation takes the DFT code's correction for it, and their errors needn't hold where compact d or f levels form a band edge. The DFT code calculates the quasiparticle levels, and r²SCAN's with and without the coupling. Our own scripts extrapolate the first in k-points, apply the DFT code's correction for the incomplete basis, interpolate them onto the crystal's denser bands, and add the coupling's effect.", "caveats": ["No parameter was fitted to measurement, but r²SCAN is G₀W₀'s usual start here because it came nearest to measured gaps in tests, which may have included this crystal."]}, "notes": ["G₀W₀ from r²SCAN, by the DFT code, on the structure that r²SCAN relaxed in the DFT code, with the screening's full dependence on frequency and without phonons. Each band edge is then moved as spin–orbit coupling moves it in r²SCAN."], "caution": "Some of these results are doubtful; see the notes after them.", "values": {"band_gap_by_G₀W₀_plus_r²SCAN's_shift_by_spin–orbit_coupling_in_eV": 0.88, "least_direct_gap_by_G₀W₀_plus_r²SCAN's_shift_by_spin–orbit_coupling_in_eV": 0.88, "excess_of_the_least_direct_gap_over_the_band_gap_by_G₀W₀_plus_r²SCAN's_shift_by_spin–orbit_coupling_in_eV": 0}, "structure": {"cell": {"a": 8.057, "b": 7.843, "c": 11.028}, "sites": [["Ag", "2a", 0, 0.1224, 0], ["Ag", "2a", 0, 0.2096, 0.4288], ["Ag", "4b", 0.2181, 0.6663, 0.0978], ["Ag", "4b", 0.212, 0.612, 0.8244], ["Ag", "4b", 0.1921, 0.0338, 0.2226], ["Sn", "2a", 0, 0.7486, 0.475], ["Se", "2a", 0, 0.3128, 0.2031], ["Se", "2a", 0, 0.5007, 0.6225], ["Se", "2a", 0, 0.7915, 0.9561], ["Se", "2a", 0, 1.0051, 0.613], ["Se", "4b", 0.2405, 0.2538, 0.8479]], "relaxed_in": "r²SCAN", "starting_structure": "a measured one from the Crystallography Open Database"}, "notes_on_the_results": {"notes": ["Band gap in G₀W₀, with spin–orbit coupling: 0.88 eV, direct, at Γ. Without the coupling the band gap is 0.90 eV. The steps and the error that follow are of that gap.", "In r²SCAN, G₀W₀'s two edge states lie 0.37 eV apart. With bare exact exchange in place of r²SCAN's exchange and correlation they would lie 6.0 eV apart, so screening takes back 5.1 eV. The quasiparticles' weights Z are 0.72 at the top and 0.74 at the bottom.", "Convergence: 16 k-points, with the screening and the empty bands cut off at 100 eV, give an unconverged 0.62 eV between the final edge states. Extrapolating the mesh, from 8 and 16 points, changes that by +0.07 eV. The DFT code's own correction for the incomplete basis, taken from two further runs on that finer mesh, one without it and one with it and with the program's own choice of bands and screening cutoff, changes those states' separation by +0.21 eV. The numerical error is about ±0.26 eV, mostly from the basis. That error's share from the basis isn't measured for this crystal, but is taken as 40% of the correction, and at least 0.25 eV.", "The compact d levels of Ag converge very slowly with the basis in GW, so where they form a band edge, the gap rests on the DFT code's correction for that basis, and may be off by a few tenths of an eV."], "on_the_method": {"caveats": ["The compact d levels of Ag converge very slowly with the basis in GW, so where they form a band edge, the gap rests on the DFT code's correction for that basis, and may be off by a few tenths of an eV.", "The numerical error is about ±0.26 eV, mostly from the basis. That error's share from the basis isn't measured for this crystal, but is taken as 40% of the correction, and at least 0.25 eV."], "uncertainty_of_the_calculation": {"band gap": "0.26 eV"}}}, "run_times": {"this_calculation": ["G₀W₀@r²SCAN quasiparticle energies with their ground state (30 atoms, 4 k-points, 1,844 bands, 100 eV screening cutoff): 82 s on 16 vCPUs (AMD EPYC).", "G₀W₀@r²SCAN quasiparticle energies with their ground state, 2 runs (30 atoms, 1,844 bands, 100 eV screening cutoff): 66 s (8 k-points) and 2.6 min (16 k-points) on 60 vCPUs (AMD EPYC).", "r²SCAN single point with band energies, 3 runs (30 atoms, 36 k-points, bands at 1 k-point): 22 to 30 s each on 16 vCPUs, summing to 75 s.", "G₀W₀@r²SCAN quasiparticle energies without the basis correction, with their ground state (30 atoms, 16 k-points, 1,844 bands, 100 eV screening cutoff): 4.6 min on 16 vCPUs (Intel Xeon).", "G₀W₀@r²SCAN quasiparticle energies with the basis correction, with their ground state (30 atoms, 16 k-points, 1,182 bands, 100 eV screening cutoff): 5.0 min on 16 vCPUs (Intel Xeon).", "r²SCAN+SOC single point with band energies (30 atoms, 24 k-points, with a search for the band edges over many further k-points): 2.5 min on 16 vCPUs (AMD EPYC).", "Together these used 7.7 vCPU-hours."]}}